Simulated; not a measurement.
{"formula": "KPdCl3", "space_group": "C2/m", "property": "effective masses", "method": {"name": "r²SCAN+rVV10 without spin–orbit coupling or phonons, as the bare bands' conductivity masses, averaged over each edge's carriers at 300 K", "program": "The DFT code and BoltzTraP2 26.3.1"}, "notes": ["A carrier's mass is the harmonic mean over directions.", "The distance to the next band is the least at one k-point, among the states within 0.1 eV of the edge.", "Values are capped at 50 mₑ. A heavier mass is only rough, and the interpolation's noise can make it far too light.", "Coordinates of k are in the reciprocal axes of the conventional cell.", "The remaining notes are on the crystal's structure and ground state.", "In our tests on compounds of Rh, Ir, Pd, Pt or Au with oxygen or a halogen, the gap in r²SCAN+rVV10 was typically 30 to 50% narrower than HSE06's, which may itself be too wide."], "caution": "Some of these results are doubtful; see the notes after them.", "values": {"electron_mass_mₑ": 2.0, "electron_masses_by_direction_mₑ": {"at 21° from [101]": 1.1, "along b": 1.7, "at 22° from [10−1]": "over 50"}, "electron_density_of_states_mass_mₑ": 4.7, "effective_density_of_conduction_states_at_300_K_per_cm3": 2.5e+20, "conduction_bottom_at": "zone-boundary point k = (1, 0, −0.5)", "distance_to_the_next_conduction_band_eV": 0.22, "hole_mass_mₑ": 8.7, "hole_masses_by_direction_mₑ": {"along c": 4.1, "along b": 11, "normal to the bc plane": "over 50"}, "hole_density_of_states_mass_mₑ": 10, "effective_density_of_valence_states_at_300_K_per_cm3": 8.4e+20, "valence_top_at": "near k = (0.02, 0.47, 0.5)", "distance_to_the_next_valence_band_eV": 0.03}, "structure": {"cell": {"a": 11.404, "b": 10.179, "c": 5.052, "beta": 101.85}, "sites": [["K", "4i", 0.1335, 0, 0.7877], ["Pd", "4g", 0, 0.3339, 0], ["Cl", "4i", 0.3982, 0, 0.7302], ["Cl", "8j", 0.1124, 0.1784, 0.2659]], "relaxed_in": "r²SCAN+rVV10", "starting_structure": "a calculated one from the Alexandria database"}, "ground_state": {"method": "r²SCAN+rVV10", "program": "dft", "energy_above_hull_meV_per_atom": 76, "magnetic_order": "none"}, "notes_on_the_results": {"notes": ["Electrons, whose edge lies at the zone-boundary point k = (1, 0, −0.5): 1.06 mₑ at 21° from [101], 1.70 along b and 790 at 22° from [10−1], with a harmonic mean of 1.96. Their density-of-states mass, with all bands and valleys, is 4.68 mₑ. At the edge's own wavevector, the next band lies 0.36 eV higher. Among the states within 0.1 eV of the edge, that vertical distance falls to about 0.22 eV.", "Holes, whose edge lies at a point near k = (0.02, 0.47, 0.5): 4.06 mₑ along c, 11.0 along b and 150 normal to the bc plane, with a harmonic mean of 8.71. Their density-of-states mass, with all bands and valleys, is 10.4 mₑ. At the edge's own wavevector, the next band lies 0.22 eV lower. Among the states within 0.1 eV of the edge, that vertical distance falls to about 0.03 eV.", "The gap of these bands, 1.65 eV, is well under HSE06's with spin–orbit coupling, 3.04, so their edges may be other states than the real ones, or have other shapes.", "The remaining notes are on the crystal's structure and ground state.", "Another structure of this formula, one built by analogy in space group Ibam, lies 30 meV per atom below the crystal."], "on_the_method": {"known_error": "We have no test on bands as narrow as its holes', whose masses depend strongly on the functional, and whose real carriers often hop as small polarons."}}, "run_times": {"this_property": ["r²SCAN+rVV10 single point with band energies, 5 runs (10 atoms, 36 k-points): from 8 s to 20 s (both of those: bands at 320 k-points) on 16 vCPUs, summing to 78 s.", "r²SCAN+rVV10 single point with band energies (10 atoms, 36 k-points, bands at 1 k-point): 9 s on 4 vCPUs (Intel Xeon).", "BoltzTraP2, band interpolation and Boltzmann transport (10 atoms, 7 bands, 575 irreducible k-points): 6 s on 4 vCPUs (AMD EPYC).", "Together these used 22 vCPU-minutes."]}}